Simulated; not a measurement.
{"material": "Rh(111) on ThO₂(111) (fluorite structure)", "family": "metal films on oxides and halides", "design": {"metal": "Rh(111)", "substrate": "ThO2(111)"}, "interface": "Rh(111) on ThO₂(111) (fluorite structure)", "metal_structure": "fcc", "model": "A clean film on a clean face, at 0 K. It is strained to a common cell with at least six of its atoms to a layer, and never to a smaller one or a multiple of that, even where the two lattices match, so it usually meets the face at many different sites. The work of adhesion is the work to part them, or twice the metal's surface energy if that is less. The contact angle follows from it by the Young–Dupré equation.", "method": "r²SCAN+rVV10 with PAW at 450 eV, in the DFT code. The learned potential PET-MAD searched for the face's reconstruction and the film's placing, and DFT relaxed the lowest that it found, with the ceramic's lower half held and the film's outer layers rigid. There is no dipole correction. Each material's crystal and surface energy, and an insulator's band edges, were calculated once beforehand, and aren't among this design's timed runs.", "check_against_measurements": {"summary": "The work of adhesion was compared with published wetting, mostly read at second hand (Harding 1970, Ogino 1973, Li 1992, Gladkikh 2015, and others). Nearly all is of liquid drops, whose works were divided by 0.78, the median ratio of the liquids' measured tensions to the calculated surface energies. On 46 pairs, changes were 0.73 J/m² off, against 0.84 for predicting none, but changes of substrate alone were no better than predicting none, and Fe, Co and Ni on silica came out about 1 J/m² too low. So the least change is supported only for a change of metal. A single contact angle, fitted to all pairs, does better, at 0.60. Pairs that reacted in the laboratory were left out, though some are allowed here, such as Ti on MgO. The angle was not scored, and the height and the barrier are unchecked. Three pairs that were found later, on Y₂O₃ and BaTiO₃, were missed by 0.4 to 0.6 J/m², and leave those figures nearly as they are. Only 16 of the listed crystals were compared, so the rest are unchecked, as are films of Sb, Bi and compounds.", "properties": {"work of adhesion": {"bar": "missed, with an error in a change of 0.73 J/m² where at most 0.45 was allowed, and 73% of signs right where 80% were needed", "least_change_taken_as_resolved": "0.8 J/m²"}}, "failed": {"a work of adhesion's change between two substrates": "an error in a change of 0.68 J/m², against a bar of 0.45 and 0.60 for predicting no change"}}, "work_of_adhesion_J_per_m2": 1.4, "work_to_part_J_per_m2": 1.4, "work_to_part_before_sides_relax_J_per_m2": 1.59, "work_to_part_by_PET_MAD_J_per_m2": 1.06, "given_back_as_sides_relax_J_per_m2": {"film": 0.14, "ceramic": 0.04}, "contact_angle_degrees": 118, "metal_surface_energy_J_per_m2": 2.67, "ceramic_surface_energy_mean_of_both_faces_J_per_m2": 1.17, "first_layer_above_highest_ceramic_atom_angstrom": 2.18, "first_layer_to_nearest_ceramic_atom": {"Rh–O": {"least_angstrom": 2.12, "mean_angstrom": 2.7, "film_atoms": 9, "film_atoms_near_the_least": 3, "near_means_within_angstrom": 0.35}, "Rh–Th": {"least_angstrom": 3.16, "mean_angstrom": 3.34, "film_atoms": 9, "film_atoms_near_the_least": 9, "near_means_within_angstrom": 0.35}}, "in_the_top_angstrom_of_a_cell_of_the_bare_face": "1 O and 1 Th", "area_angstrom2": 54.1, "film_principal_strains": [-0.0168, -0.0168], "angle_as_laid_between_film_shortest_in_plane_bond_and_face_shortest_repeat_degrees": 0.0, "k_mesh": [4, 4, 1], "electron_barrier_with_HSE06_edges_eV": 3.01, "ceramic_HSE06_gap_on_its_mesh_eV": 6.26, "barrier_range_over_the_middle_atoms_eV": 0.14, "barrier_definition": "The bulk's HSE06 conduction edge, lined up on the electrostatic potential at the slab's middle atoms, less the slab's r²SCAN+rVV10 Fermi level. The range is the span of those atoms' line-ups. That span is between single sites of a thin, relaxed slab, and isn't the mean's error. In 173 test designs the innermost atoms alone moved the mean by at most about 0.25 eV.", "bulk_HSE06_and_r2SCAN_edges_seconds_on_16_CPUs": 8, "structure_relaxed_by_PET_MAD": {"cell_angstrom": [[3.951, 6.842, 0.0], [-7.901, 0.0, 0.0], [0.0, 0.0, 27.734]], "elements": ["O", "O", "O", "O", "Th", "Th", "Th", "Th", "O", "O", "O", "O", "O", "O", "O", "O", "Th", "Th", "Th", "Th", "O", "O", "O", "O", "O", "O", "O", "O", "Th", "Th", "Th", "Th", "O", "O", "O", "O", "Rh", "Rh", "Rh", "Rh", "Rh", "Rh", "Rh", "Rh", "Rh", "Rh", "Rh", "Rh", "Rh", "Rh", "Rh", "Rh", "Rh", "Rh", "Rh", "Rh", "Rh", "Rh", "Rh", "Rh", "Rh", "Rh", "Rh", "Rh", "Rh", "Rh", "Rh", "Rh", "Rh", "Rh", "Rh", "Rh"], "positions_angstrom": [[-0.001, 2.282, 5.5], [1.974, 5.703, 5.5], [-3.952, 2.282, 5.5], [-1.977, 5.703, 5.5], [-1.977, 1.142, 6.263], [-0.002, 4.563, 6.263], [-5.928, 1.142, 6.263], [-3.953, 4.563, 6.263], [-0.001, 6.842, 7.082], [-1.977, 3.421, 7.082], [3.949, 6.842, 7.082], [1.974, 3.421, 7.082], [-1.975, 1.14, 8.637], [-0.0, 4.561, 8.637], [-5.926, 1.14, 8.637], [-3.951, 4.561, 8.637], [-3.95, 0.0, 9.46], [-1.975, 3.421, 9.46], [0.0, 0.0, 9.46], [1.975, 3.421, 9.46], [-0.003, 2.301, 10.279], [1.957, 5.694, 10.278], [-3.954, 2.282, 10.222], [-1.961, 5.694, 10.278], [-3.954, 0.098, 11.851], [-2.065, 3.375, 11.849], [-7.903, -0.0, 11.803], [-5.843, 3.375, 11.85], [-0.003, 2.298, 12.687], [1.959, 5.697, 12.69], [-3.954, 2.283, 12.756], [-1.965, 5.696, 12.689], [-1.914, 1.104, 13.439], [-0.005, 4.559, 13.095], [-5.997, 1.104, 13.441], [-3.956, 4.641, 13.445], [-9.197, 5.335, 15.731], [-3.95, 5.301, 15.451], [-6.568, 9.915, 15.724], [-6.603, 5.336, 15.733], [-1.332, 9.915, 15.725], [-7.9, 7.61, 15.725], [-3.95, 9.93, 15.73], [-2.595, 7.645, 15.454], [-5.304, 7.646, 15.45], [-9.239, 6.868, 17.871], [-3.953, 6.865, 17.629], [-10.548, 4.6, 17.871], [-6.568, 6.869, 17.873], [-5.259, 4.6, 17.873], [-7.903, 9.148, 17.883], [-7.904, 4.586, 17.924], [-2.643, 9.131, 17.87], [-5.262, 9.131, 17.869], [-1.32, 8.387, 20.047], [-3.954, 8.387, 20.047], [-2.637, 6.106, 20.047], [-6.588, 8.387, 20.047], [-5.271, 6.106, 20.047], [-3.954, 3.826, 20.047], [-7.904, 6.106, 20.047], [-6.588, 3.826, 20.047], [-9.221, 3.826, 20.047], [-9.221, 5.346, 22.234], [-3.954, 5.346, 22.234], [-6.588, 9.908, 22.234], [-6.588, 5.346, 22.234], [-1.32, 9.908, 22.234], [-7.904, 7.627, 22.234], [-3.954, 9.908, 22.234], [-2.637, 7.627, 22.234], [-5.271, 7.627, 22.234]]}, "structure_relaxed_by_DFT": {"cell_angstrom": [[3.951, 6.842, 0.0], [-7.901, 0.0, 0.0], [0.0, 0.0, 27.734]], "elements": ["O", "O", "O", "O", "Th", "Th", "Th", "Th", "O", "O", "O", "O", "O", "O", "O", "O", "Th", "Th", "Th", "Th", "O", "O", "O", "O", "O", "O", "O", "O", "Th", "Th", "Th", "Th", "O", "O", "O", "O", "Rh", "Rh", "Rh", "Rh", "Rh", "Rh", "Rh", "Rh", "Rh", "Rh", "Rh", "Rh", "Rh", "Rh", "Rh", "Rh", "Rh", "Rh", "Rh", "Rh", "Rh", "Rh", "Rh", "Rh", "Rh", "Rh", "Rh", "Rh", "Rh", "Rh", "Rh", "Rh", "Rh", "Rh", "Rh", "Rh"], "positions_angstrom": [[-0.001, 2.282, 5.5], [1.974, 5.703, 5.5], [-3.952, 2.282, 5.5], [-1.977, 5.703, 5.5], [-1.977, 1.142, 6.263], [-0.002, 4.563, 6.263], [-5.928, 1.142, 6.263], [-3.953, 4.563, 6.263], [-0.001, 6.842, 7.082], [-1.977, 3.421, 7.082], [3.949, 6.842, 7.082], [1.974, 3.421, 7.082], [-1.975, 1.14, 8.637], [-0.0, 4.561, 8.637], [-5.926, 1.14, 8.637], [-3.951, 4.561, 8.637], [-3.95, 0.0, 9.46], [-1.975, 3.421, 9.46], [0.0, 0.0, 9.46], [1.975, 3.421, 9.46], [0.0, 2.298, 10.284], [1.96, 5.694, 10.284], [-3.95, 2.28, 10.273], [-1.96, 5.694, 10.284], [-3.95, 0.067, 11.876], [-2.034, 3.389, 11.874], [-7.901, -0.0, 11.827], [-5.867, 3.39, 11.874], [-0.0, 2.291, 12.671], [1.967, 5.698, 12.673], [-3.95, 2.282, 12.694], [-1.966, 5.697, 12.673], [-1.919, 1.111, 13.466], [0.001, 4.56, 13.249], [-5.98, 1.111, 13.464], [-3.95, 4.627, 13.47], [-9.205, 5.333, 15.737], [-3.952, 5.306, 15.491], [-6.582, 9.906, 15.734], [-6.604, 5.332, 15.738], [-1.324, 9.906, 15.732], [-7.904, 7.618, 15.733], [-3.953, 9.923, 15.732], [-2.603, 7.641, 15.485], [-5.301, 7.641, 15.492], [-9.233, 6.864, 17.879], [-3.951, 6.862, 17.683], [-10.546, 4.591, 17.88], [-6.575, 6.863, 17.877], [-5.263, 4.591, 17.878], [-7.904, 9.143, 17.908], [-7.905, 4.581, 17.937], [-2.642, 9.131, 17.876], [-5.266, 9.13, 17.877], [-1.32, 8.383, 20.053], [-3.954, 8.383, 20.053], [-2.637, 6.102, 20.053], [-6.587, 8.383, 20.053], [-5.27, 6.102, 20.053], [-3.954, 3.822, 20.053], [-7.904, 6.102, 20.053], [-6.587, 3.822, 20.053], [-9.221, 3.822, 20.053], [-9.221, 5.342, 22.24], [-3.954, 5.342, 22.24], [-6.587, 9.904, 22.24], [-6.587, 5.342, 22.24], [-1.32, 9.904, 22.24], [-7.904, 7.623, 22.24], [-3.954, 9.904, 22.24], [-2.637, 7.623, 22.24], [-5.27, 7.623, 22.24]]}, "run_times": ["search of a film's placings with PET-MAD (72 atoms): 55 s on 16 vCPUs (AMD EPYC).", "r²SCAN+rVV10 relaxation of a slab, 5 runs (36 to 72 atoms): 20 to 219 s each on 16 vCPUs (AMD EPYC, Intel Xeon).", "r²SCAN+rVV10 levels of a slab (72 atoms): 177 s on 16 vCPUs (Intel Xeon)."]}